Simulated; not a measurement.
{"material": "amorphous Zr₀.₉La₀.₁O₁.₉₅ on GaN", "family": "amorphous insulators on GaN and silicon carbide", "design": {"channel": "GaN", "host": "Zr", "guest": "La", "share": 0.1, "nitrogen": 0}, "what": "one periodic stack of amorphous Zr₀.₉La₀.₁O₁.₉₅ and GaN(0001), with two interfaces", "formula": "Ga120La4Zr32H18N120O79", "method": "Quenched from the melt with the learned potential PET-MAD, and partly relaxed in r²SCAN with the channel's inner planes held. The barriers use this stack's line-up, HSE06 edges for the channel, and dielectric-dependent PBE0 edges for the vibrating glass. The channel is two mirrored halves, whose backs are capped with hydrogen and face each other across a gap.", "check_against_measurements": {"summary": "Barriers for holes were compared with 18 photoemission values from three groups, mostly of simple oxides on GaN. A change of insulator within one group's values was 0.63 eV off, against 1.03 eV for predicting no change, but among the metal oxides alone it was hardly better than predicting no change. Barriers for electrons failed the same check (1.6 eV off, no better than no change), and oxynitrides, the interface's own dipole and the other properties are unchecked.", "properties": {"barrier for holes": {"bar": "missed, with an error in a change of 0.63 eV, where 0.5 was allowed and predicting no change gives 1.03", "least_change_taken_as_resolved": "0.65 eV"}}, "failed": {"barrier for electrons": "an error in a change of 1.63 eV, against a bar of 0.50 and 1.60 for predicting no change"}}, "known_limit": "Against 12 measured cases on GaN and SiC, ten of this method's conduction edges were within about 0.8 eV, as often high as low. MgO's was about 3 eV too low, and that of an oxide of Al and Ti 1.5 eV too high. So a change in the barrier for electrons between insulators was no better than predicting none.", "caveats": ["By our own rule, a cell is partly crystallised if its cations' strongest Bragg peak is over half a perfect crystal's. Glassy ones have 0.15 to 0.4 of it, and some lie between.", "The hybrid's gaps of these glasses can miss those of real films by about 2 eV either way. Silica's is 9.9 eV against a measured 8.9 (Afanas'ev and Stesmans, 2000), and MgO's barriers on GaN are 2.3 eV for holes and 0.1 for electrons, against a measured 1.2 and 2.8 (Supardan and colleagues, 2019)."], "against_photoemission": "This very pair wasn't compared. In the check's ZrO₂ on GaN, the insulator's conduction edge over the channel's valence edge is 0.32 eV below one group's measured value, and the barrier for holes is 0.75 eV above one group's measured value. This design may miss by another amount.", "quench_ps": 13.8, "partly_crystallised": false, "strongest_bragg_peak_of_the_cations": 0.283, "barriers_ev": {"electrons": 1.388, "holes": 1.02}, "r2scan_gap_at_one_k_point_ev": 2.343, "largest_force_left_ev_angstrom": 0.064, "structure_from_learned_potential": {"lattice_angstrom": [[9.567, 5.524, 0.0], [-9.567, 5.524, 0.0], [0.0, 0.0, 45.147]], "sites_fractional": [["Ga", 0.0027, 0.5011, 0.6178], ["Ga", 0.1688, 0.8343, 0.6222], ["Ga", 0.0013, 0.0016, 0.6232], ["Ga", 0.1678, 0.3309, 0.6201], ["Ga", 0.3356, 0.6684, 0.6207], ["Ga", 0.3319, 0.1669, 0.6209], ["Ga", 0.5043, 0.4978, 0.6194], ["Ga", 0.6687, 0.8303, 0.6215], ["Ga", 0.4976, 0.9999, 0.6232], ["Ga", 0.6699, 0.3333, 0.6208], ["Ga", 0.8357, 0.6653, 0.6206], ["Ga", 0.833, 0.1671, 0.6201], ["N", 0.1701, 0.6696, 0.6064], ["N", 0.3321, 0.0003, 0.6074], ["N", 0.1654, 0.1648, 0.6066], ["N", 0.3354, 0.4989, 0.607], ["N", 0.5041, 0.8357, 0.6079], ["N", 0.5007, 0.3304, 0.6063], ["N", 0.6695, 0.6659, 0.6067], ["N", 0.8344, 0.9997, 0.6077], ["N", 0.6651, 0.1637, 0.6074], ["N", 0.8348, 0.4998, 0.606], ["N", 0.0017, 0.8352, 0.6081], ["N", 0.0014, 0.3322, 0.6064], ["Ga", 0.1677, 0.668, 0.5635], ["Ga", 0.3333, 1.0, 0.5643], ["Ga", 0.1663, 0.1659, 0.5638], ["Ga", 0.3335, 0.4999, 0.5638], ["Ga", 0.501, 0.8344, 0.5645], ["Ga", 0.4998, 0.3325, 0.5636], ["Ga", 0.6672, 0.6669, 0.5636], ["Ga", 0.8339, 0.9998, 0.5643], ["Ga", 0.6658, 0.1658, 0.5642], ["Ga", 0.8328, 0.4999, 0.5633], ["Ga", 0.0007, 0.8342, 0.5646], ["Ga", 0.0002, 0.3327, 0.5633], ["N", 0.0, 0.5, 0.5498], ["N", 0.1667, 0.8333, 0.5498], ["N", 0.0, 0.0, 0.5498], ["N", 0.1667, 0.3333, 0.5498], ["N", 0.3333, 0.6667, 0.5498], ["N", 0.3333, 0.1667, 0.5498], ["N", 0.5, 0.5, 0.5498], ["N", 0.6667, 0.8333, 0.5498], ["N", 0.5, 0.0, 0.5498], ["N", 0.6667, 0.3333, 0.5498], ["N", 0.8333, 0.6667, 0.5498], ["N", 0.8333, 0.1667, 0.5498], ["Ga", 0.0, 0.5, 0.5064], ["Ga", 0.1667, 0.8333, 0.5064], ["Ga", 0.0, 0.0, 0.5064], ["Ga", 0.1667, 0.3333, 0.5064], ["Ga", 0.3333, 0.6667, 0.5064], ["Ga", 0.3333, 0.1667, 0.5064], ["Ga", 0.5, 0.5, 0.5064], ["Ga", 0.6667, 0.8333, 0.5064], ["Ga", 0.5, 0.0, 0.5064], ["Ga", 0.6667, 0.3333, 0.5064], ["Ga", 0.8333, 0.6667, 0.5064], ["Ga", 0.8333, 0.1667, 0.5064], ["N", 0.1667, 0.6667, 0.4922], ["N", 0.3333, 1.0, 0.4922], ["N", 0.1667, 0.1667, 0.4922], ["N", 0.3333, 0.5, 0.4922], ["N", 0.5, 0.8333, 0.4922], ["N", 0.5, 0.3333, 0.4922], ["N", 0.6667, 0.6667, 0.4922], ["N", 0.8333, 1.0, 0.4922], ["N", 0.6667, 0.1667, 0.4922], ["N", 0.8333, 0.5, 0.4922], ["N", 0.0, 0.8333, 0.4922], ["N", 1.0, 0.3333, 0.4922], ["Ga", 0.1667, 0.6667, 0.4489], ["Ga", 0.3333, 1.0, 0.4489], ["Ga", 0.1667, 0.1667, 0.4489], ["Ga", 0.3333, 0.5, 0.4489], ["Ga", 0.5, 0.8333, 0.4489], ["Ga", 0.5, 0.3333, 0.4489], ["Ga", 0.6667, 0.6667, 0.4489], ["Ga", 0.8333, 1.0, 0.4489], ["Ga", 0.6667, 0.1667, 0.4489], ["Ga", 0.8333, 0.5, 0.4489], ["Ga", 0.0, 0.8333, 0.4489], ["Ga", 1.0, 0.3333, 0.4489], ["N", 0.0, 0.5, 0.4347], ["N", 0.1667, 0.8333, 0.4347], ["N", 0.0, 0.0, 0.4347], ["N", 0.1667, 0.3333, 0.4347], ["N", 0.3333, 0.6667, 0.4347], ["N", 0.3333, 0.1667, 0.4347], ["N", 0.5, 0.5, 0.4347], ["N", 0.6667, 0.8333, 0.4347], ["N", 0.5, 0.0, 0.4347], ["N", 0.6667, 0.3333, 0.4347], ["N", 0.8333, 0.6667, 0.4347], ["N", 0.8333, 0.1667, 0.4347], ["Ga", 0.0, 0.5, 0.3914], ["Ga", 0.1667, 0.8333, 0.3914], ["Ga", 0.0, 0.0, 0.3914], ["Ga", 0.1667, 0.3333, 0.3914], ["Ga", 0.3333, 0.6667, 0.3914], ["Ga", 0.3333, 0.1667, 0.3914], ["Ga", 0.5, 0.5, 0.3914], ["Ga", 0.6667, 0.8333, 0.3914], ["Ga", 0.5, 0.0, 0.3914], ["Ga", 0.6667, 0.3333, 0.3914], ["Ga", 0.8333, 0.6667, 0.3914], ["Ga", 0.8333, 0.1667, 0.3914], ["N", 0.1667, 0.6667, 0.3772], ["N", 0.3333, 1.0, 0.3772], ["N", 0.1667, 0.1667, 0.3772], ["N", 0.3333, 0.5, 0.3772], ["N", 0.5, 0.8333, 0.3772], ["N", 0.5, 0.3333, 0.3772], ["N", 0.6667, 0.6667, 0.3772], ["N", 0.8333, 1.0, 0.3772], ["N", 0.6667, 0.1667, 0.3772], ["N", 0.8333, 0.5, 0.3772], ["N", 0.0, 0.8333, 0.3772], ["N", 1.0, 0.3333, 0.3772], ["H", 0.3333, 1.0, 0.3546], ["H", 0.1667, 0.1667, 0.3546], ["H", 0.3333, 0.5, 0.3546], ["H", 0.5, 0.8333, 0.3546], ["H", 0.6667, 0.6667, 0.3546], ["H", 0.6667, 0.1667, 0.3546], ["H", 0.8333, 0.5, 0.3546], ["H", 0.0, 0.8333, 0.3546], ["H", 1.0, 0.3333, 0.3546], ["Ga", 0.9983, 0.5011, 0.0], ["Ga", 0.1705, 0.8316, 0.998], ["Ga", 0.0003, 0.9991, 0.0076], ["Ga", 0.1585, 0.3304, 0.9995], ["Ga", 0.3313, 0.6646, 0.9982], ["Ga", 0.3354, 0.1639, 0.0029], ["Ga", 0.4947, 0.4943, 0.001], ["Ga", 0.6638, 0.83, 0.9997], ["Ga", 0.4993, 0.9986, 0.0001], ["Ga", 0.6656, 0.3376, 0.9992], ["Ga", 0.8335, 0.6651, 0.9991], ["Ga", 0.8255, 0.1649, 0.0032], ["N", 0.1664, 0.665, 0.0138], ["N", 0.3321, 0.995, 0.0151], ["N", 0.1664, 0.1677, 0.0146], ["N", 0.326, 0.4962, 0.0138], ["N", 0.4982, 0.8304, 0.0138], ["N", 0.4991, 0.3326, 0.0154], ["N", 0.6657, 0.6649, 0.0135], ["N", 0.831, 0.9972, 0.0144], ["N", 0.6606, 0.1684, 0.0149], ["N", 0.8339, 0.5011, 0.0147], ["N", 0.003, 0.8328, 0.0135], ["N", 0.9948, 0.3318, 0.0147], ["Ga", 0.1671, 0.6664, 0.0569], ["Ga", 0.3332, 0.9984, 0.0577], ["Ga", 0.1684, 0.1689, 0.0585], ["Ga", 0.3323, 0.5001, 0.0571], ["Ga", 0.499, 0.8326, 0.0571], ["Ga", 0.501, 0.3339, 0.058], ["Ga", 0.6668, 0.6663, 0.0571], ["Ga", 0.8313, 0.9992, 0.0586], ["Ga", 0.6647, 0.1674, 0.0578], ["Ga", 0.8335, 0.4997, 0.0574], ["Ga", 0.0009, 0.8309, 0.0578], ["Ga", 0.0001, 0.3343, 0.0577], ["N", 0.0, 0.5, 0.0717], ["N", 0.1667, 0.8333, 0.0717], ["N", 0.0, 0.0, 0.0717], ["N", 0.1667, 0.3333, 0.0717], ["N", 0.3333, 0.6667, 0.0717], ["N", 0.3333, 0.1667, 0.0717], ["N", 0.5, 0.5, 0.0717], ["N", 0.6667, 0.8333, 0.0717], ["N", 0.5, 0.0, 0.0717], ["N", 0.6667, 0.3333, 0.0717], ["N", 0.8333, 0.6667, 0.0717], ["N", 0.8333, 0.1667, 0.0717], ["Ga", 0.0, 0.5, 0.1151], ["Ga", 0.1667, 0.8333, 0.1151], ["Ga", 0.0, 0.0, 0.1151], ["Ga", 0.1667, 0.3333, 0.1151], ["Ga", 0.3333, 0.6667, 0.1151], ["Ga", 0.3333, 0.1667, 0.1151], ["Ga", 0.5, 0.5, 0.1151], ["Ga", 0.6667, 0.8333, 0.1151], ["Ga", 0.5, 0.0, 0.1151], ["Ga", 0.6667, 0.3333, 0.1151], ["Ga", 0.8333, 0.6667, 0.1151], ["Ga", 0.8333, 0.1667, 0.1151], ["N", 0.1667, 0.6667, 0.1292], ["N", 0.3333, 1.0, 0.1292], ["N", 0.1667, 0.1667, 0.1292], ["N", 0.3333, 0.5, 0.1292], ["N", 0.5, 0.8333, 0.1292], ["N", 0.5, 0.3333, 0.1292], ["N", 0.6667, 0.6667, 0.1292], ["N", 0.8333, 1.0, 0.1292], ["N", 0.6667, 0.1667, 0.1292], ["N", 0.8333, 0.5, 0.1292], ["N", 0.0, 0.8333, 0.1292], ["N", 1.0, 0.3333, 0.1292], ["Ga", 0.1667, 0.6667, 0.1726], ["Ga", 0.3333, 1.0, 0.1726], ["Ga", 0.1667, 0.1667, 0.1726], ["Ga", 0.3333, 0.5, 0.1726], ["Ga", 0.5, 0.8333, 0.1726], ["Ga", 0.5, 0.3333, 0.1726], ["Ga", 0.6667, 0.6667, 0.1726], ["Ga", 0.8333, 1.0, 0.1726], ["Ga", 0.6667, 0.1667, 0.1726], ["Ga", 0.8333, 0.5, 0.1726], ["Ga", 0.0, 0.8333, 0.1726], ["Ga", 1.0, 0.3333, 0.1726], ["N", 0.0, 0.5, 0.1868], ["N", 0.1667, 0.8333, 0.1868], ["N", 0.0, 0.0, 0.1868], ["N", 0.1667, 0.3333, 0.1868], ["N", 0.3333, 0.6667, 0.1868], ["N", 0.3333, 0.1667, 0.1868], ["N", 0.5, 0.5, 0.1868], ["N", 0.6667, 0.8333, 0.1868], ["N", 0.5, 0.0, 0.1868], ["N", 0.6667, 0.3333, 0.1868], ["N", 0.8333, 0.6667, 0.1868], ["N", 0.8333, 0.1667, 0.1868], ["Ga", 0.0, 0.5, 0.2301], ["Ga", 0.1667, 0.8333, 0.2301], ["Ga", 0.0, 0.0, 0.2301], ["Ga", 0.1667, 0.3333, 0.2301], ["Ga", 0.3333, 0.6667, 0.2301], ["Ga", 0.3333, 0.1667, 0.2301], ["Ga", 0.5, 0.5, 0.2301], ["Ga", 0.6667, 0.8333, 0.2301], ["Ga", 0.5, 0.0, 0.2301], ["Ga", 0.6667, 0.3333, 0.2301], ["Ga", 0.8333, 0.6667, 0.2301], ["Ga", 0.8333, 0.1667, 0.2301], ["N", 0.1667, 0.6667, 0.2443], ["N", 0.3333, 1.0, 0.2443], ["N", 0.1667, 0.1667, 0.2443], ["N", 0.3333, 0.5, 0.2443], ["N", 0.5, 0.8333, 0.2443], ["N", 0.5, 0.3333, 0.2443], ["N", 0.6667, 0.6667, 0.2443], ["N", 0.8333, 1.0, 0.2443], ["N", 0.6667, 0.1667, 0.2443], ["N", 0.8333, 0.5, 0.2443], ["N", 0.0, 0.8333, 0.2443], ["N", 1.0, 0.3333, 0.2443], ["H", 0.3333, 1.0, 0.2669], ["H", 0.1667, 0.1667, 0.2669], ["H", 0.3333, 0.5, 0.2669], ["H", 0.5, 0.8333, 0.2669], ["H", 0.6667, 0.6667, 0.2669], ["H", 0.6667, 0.1667, 0.2669], ["H", 0.8333, 0.5, 0.2669], ["H", 0.0, 0.8333, 0.2669], ["H", 1.0, 0.3333, 0.2669], ["O", 0.5679, 0.1504, 0.7741], ["O", 0.3536, 0.6033, 0.7533], ["Zr", 0.3622, 0.5181, 0.6828], ["O", 0.7762, 0.2939, 0.8516], ["Zr", 0.0819, 0.866, 0.8886], ["O", 0.702, 0.8271, 0.6622], ["O", 0.5592, 0.0535, 0.9038], ["Zr", 0.374, 0.6773, 0.7983], ["O", 0.2321, 0.0156, 0.7088], ["O", 0.2635, 0.6566, 0.8849], ["Zr", 0.3682, 0.0331, 0.9334], ["O", 0.6643, 0.3351, 0.6607], ["O", 0.8827, 0.8053, 0.8831], ["O", 0.5287, 0.643, 0.7086], ["Zr", 0.5985, 0.2297, 0.8794], ["O", 0.3451, 0.3326, 0.7118], ["O", 0.8514, 0.9488, 0.7761], ["O", 0.9716, 0.5639, 0.8352], ["O", 0.3341, 0.6598, 0.9563], ["La", 0.7272, 0.3467, 0.7451], ["Zr", 0.9652, 0.1584, 0.7619], ["O", 0.7503, 0.4954, 0.873], ["O", 0.6478, 0.5999, 0.9125], ["O", 0.2016, 0.8268, 0.9581], ["Zr", 0.4486, 0.4123, 0.8175], ["O", 0.1791, 0.0242, 0.9159], ["Zr", 0.7101, 0.7753, 0.7991], ["O", 0.3356, 0.1485, 0.9631], ["O", 0.7236, 0.8246, 0.8412], ["Zr", 0.0117, 0.6507, 0.6867], ["O", 0.1084, 0.29, 0.9594], ["O", 0.8569, 0.6765, 0.9593], ["O", 0.258, 0.484, 0.8194], ["O", 0.0745, 0.3751, 0.7651], ["Zr", 0.1611, 0.5612, 0.7413], ["O", 0.0082, 0.4977, 0.9587], ["Zr", 0.9427, 0.4666, 0.8781], ["O", 0.2788, 0.8603, 0.906], ["O", 0.0042, 0.4974, 0.6588], ["Zr", 0.6947, 0.6557, 0.8676], ["O", 0.5174, 0.4975, 0.6608], ["O", 0.9505, 0.771, 0.7893], ["O", 0.4033, 0.7845, 0.8346], ["Zr", 0.7492, 0.4297, 0.8251], ["O", 0.4619, 0.2282, 0.9081], ["La", 0.9704, 0.1182, 0.8601], ["O", 0.5351, 0.3008, 0.8376], ["O", 0.8002, 0.3478, 0.9108], ["Zr", 0.7818, 0.0011, 0.689], ["O", 0.6193, 0.9664, 0.7114], ["Zr", 0.1785, 0.6601, 0.9297], ["O", 0.3889, 0.9281, 0.7417], ["Zr", 0.7752, 0.5264, 0.9306], ["O", 0.0132, 0.026, 0.6639], ["O", 0.5127, 0.3804, 0.7726], ["O", 0.4644, 0.9911, 0.6628], ["Zr", 0.0959, 0.7535, 0.8109], ["O", 0.8588, 0.1214, 0.9089], ["O", 0.1685, 0.3336, 0.6619], ["La", 0.2859, 0.2809, 0.9272], ["O", 0.827, 0.8763, 0.7137], ["O", 0.468, 0.4869, 0.9612], ["Zr", 0.9342, 0.8523, 0.7489], ["O", 0.6537, 0.835, 0.9583], ["O", 0.7967, 0.1505, 0.9629], ["O", 0.1629, 0.8147, 0.6633], ["O", 0.6975, 0.583, 0.8222], ["O", 0.3591, 0.5054, 0.9093], ["Zr", 0.5145, 0.5374, 0.7478], ["Zr", 0.2603, 0.477, 0.8697], ["O", 0.248, 0.9505, 0.7979], ["O", 0.5096, 0.0021, 0.959], ["O", 0.9556, 0.4594, 0.7158], ["O", 0.2901, 0.2193, 0.81], ["O", 0.08, 0.4478, 0.9077], ["O", 0.5716, 0.8482, 0.7849], ["O", 0.445, 0.0497, 0.8572], ["Zr", 0.5107, 0.3121, 0.6856], ["O", 0.045, 0.3813, 0.8538], ["La", 0.3519, 0.1253, 0.7576], ["O", 0.1745, 0.8362, 0.8507], ["Zr", 0.7258, 0.681, 0.6933], ["O", 0.8526, 0.41, 0.7904], ["O", 0.5227, 0.1931, 0.7169], ["Zr", 0.5858, 0.9957, 0.7552], ["O", 0.1172, 0.0252, 0.8558], ["Zr", 0.3393, 0.9194, 0.697], ["O", 0.8431, 0.1771, 0.6617], ["O", 0.3445, 0.6584, 0.6607], ["Zr", 0.5088, 0.6459, 0.9342], ["Zr", 0.0316, 0.4059, 0.8089], ["O", 0.9142, 0.7038, 0.7181], ["O", 0.9665, 0.2006, 0.8077], ["Zr", 0.4195, 0.8574, 0.8756], ["Zr", 0.2928, 0.0662, 0.8349], ["O", 0.9987, 0.6444, 0.9058], ["O", 0.4675, 0.5216, 0.8559], ["O", 0.6389, 0.4839, 0.7145], ["O", 0.5531, 0.8175, 0.9029], ["O", 0.8481, 0.6591, 0.6618], ["O", 0.7936, 0.1582, 0.75], ["O", 0.6759, 0.3822, 0.96], ["O", 0.325, 0.1877, 0.6617], ["O", 0.9826, 0.1732, 0.7099], ["Zr", 0.6705, 0.9972, 0.9314], ["Zr", 0.0038, 0.3443, 0.6855], ["O", 0.1656, 0.6384, 0.7873], ["O", 0.5059, 0.5961, 0.794], ["O", 0.1887, 0.4609, 0.7083], ["O", 0.1815, 0.2746, 0.8801], ["Zr", 0.1602, 0.143, 0.6936], ["Zr", 0.9525, 0.3007, 0.9371], ["O", 0.0843, 0.0641, 0.7458], ["O", 0.1848, 0.7184, 0.7136], ["O", 0.7115, 0.6851, 0.7565]]}, "structure_after_r2scan": {"lattice_angstrom": [[9.567, 5.524, 0.0], [-9.567, 5.524, 0.0], [0.0, 0.0, 45.147]], "sites_fractional": [["Ga", 0.0026, 0.5012, 0.618], ["Ga", 0.1684, 0.8338, 0.6223], ["Ga", 0.002, 0.0021, 0.6233], ["Ga", 0.1679, 0.3312, 0.6203], ["Ga", 0.336, 0.669, 0.621], ["Ga", 0.3323, 0.1675, 0.6211], ["Ga", 0.5049, 0.4986, 0.6198], ["Ga", 0.6692, 0.8312, 0.6214], ["Ga", 0.4972, 0.0, 0.6233], ["Ga", 0.6696, 0.3335, 0.6209], ["Ga", 0.8358, 0.6656, 0.6205], ["Ga", 0.833, 0.1674, 0.6201], ["N", 0.1704, 0.6695, 0.6066], ["N", 0.3318, 0.0004, 0.6076], ["N", 0.1659, 0.1655, 0.6067], ["N", 0.336, 0.4996, 0.6073], ["N", 0.5041, 0.8361, 0.608], ["N", 0.501, 0.3313, 0.6065], ["N", 0.6699, 0.6665, 0.6067], ["N", 0.8351, 0.0003, 0.6077], ["N", 0.6652, 0.1643, 0.6075], ["N", 0.8349, 0.5001, 0.6061], ["N", 0.0019, 0.8355, 0.6081], ["N", 0.0017, 0.3327, 0.6064], ["Ga", 0.1678, 0.668, 0.5637], ["Ga", 0.3332, 0.0001, 0.5644], ["Ga", 0.1664, 0.1661, 0.5639], ["Ga", 0.3336, 0.5, 0.564], ["Ga", 0.501, 0.8345, 0.5646], ["Ga", 0.4998, 0.3327, 0.5638], ["Ga", 0.6673, 0.667, 0.5637], ["Ga", 0.834, 0.9999, 0.5644], ["Ga", 0.6657, 0.1658, 0.5643], ["Ga", 0.8328, 0.4999, 0.5634], ["Ga", 0.0008, 0.8343, 0.5646], ["Ga", 0.0003, 0.3328, 0.5634], ["N", 0.0, 0.5, 0.5498], ["N", 0.1667, 0.8333, 0.5498], ["N", 0.0, 0.0, 0.5498], ["N", 0.1667, 0.3333, 0.5498], ["N", 0.3333, 0.6667, 0.5498], ["N", 0.3333, 0.1667, 0.5498], ["N", 0.5, 0.5, 0.5498], ["N", 0.6667, 0.8333, 0.5498], ["N", 0.5, 0.0, 0.5498], ["N", 0.6667, 0.3333, 0.5498], ["N", 0.8333, 0.6667, 0.5498], ["N", 0.8333, 0.1667, 0.5498], ["Ga", 0.0, 0.5, 0.5064], ["Ga", 0.1667, 0.8333, 0.5064], ["Ga", 0.0, 0.0, 0.5064], ["Ga", 0.1667, 0.3333, 0.5064], ["Ga", 0.3333, 0.6667, 0.5064], ["Ga", 0.3333, 0.1667, 0.5064], ["Ga", 0.5, 0.5, 0.5064], ["Ga", 0.6667, 0.8333, 0.5064], ["Ga", 0.5, 0.0, 0.5064], ["Ga", 0.6667, 0.3333, 0.5064], ["Ga", 0.8333, 0.6667, 0.5064], ["Ga", 0.8333, 0.1667, 0.5064], ["N", 0.1667, 0.6667, 0.4922], ["N", 0.3333, 1.0, 0.4922], ["N", 0.1667, 0.1667, 0.4922], ["N", 0.3333, 0.5, 0.4922], ["N", 0.5, 0.8333, 0.4922], ["N", 0.5, 0.3333, 0.4922], ["N", 0.6667, 0.6667, 0.4922], ["N", 0.8333, 1.0, 0.4922], ["N", 0.6667, 0.1667, 0.4922], ["N", 0.8333, 0.5, 0.4922], ["N", 0.0, 0.8333, 0.4922], ["N", 1.0, 0.3333, 0.4922], ["Ga", 0.1667, 0.6667, 0.4489], ["Ga", 0.3333, 1.0, 0.4489], ["Ga", 0.1667, 0.1667, 0.4489], ["Ga", 0.3333, 0.5, 0.4489], ["Ga", 0.5, 0.8333, 0.4489], ["Ga", 0.5, 0.3333, 0.4489], ["Ga", 0.6667, 0.6667, 0.4489], ["Ga", 0.8333, 1.0, 0.4489], ["Ga", 0.6667, 0.1667, 0.4489], ["Ga", 0.8333, 0.5, 0.4489], ["Ga", 0.0, 0.8333, 0.4489], ["Ga", 1.0, 0.3333, 0.4489], ["N", 0.0, 0.5, 0.4347], ["N", 0.1667, 0.8333, 0.4347], ["N", 0.0, 0.0, 0.4347], ["N", 0.1667, 0.3333, 0.4347], ["N", 0.3333, 0.6667, 0.4347], ["N", 0.3333, 0.1667, 0.4347], ["N", 0.5, 0.5, 0.4347], ["N", 0.6667, 0.8333, 0.4347], ["N", 0.5, 0.0, 0.4347], ["N", 0.6667, 0.3333, 0.4347], ["N", 0.8333, 0.6667, 0.4347], ["N", 0.8333, 0.1667, 0.4347], ["Ga", 0.0, 0.5, 0.3914], ["Ga", 0.1667, 0.8333, 0.3914], ["Ga", 0.0, 0.0, 0.3914], ["Ga", 0.1667, 0.3333, 0.3914], ["Ga", 0.3333, 0.6667, 0.3914], ["Ga", 0.3333, 0.1667, 0.3914], ["Ga", 0.5, 0.5, 0.3914], ["Ga", 0.6667, 0.8333, 0.3914], ["Ga", 0.5, 0.0, 0.3914], ["Ga", 0.6667, 0.3333, 0.3914], ["Ga", 0.8333, 0.6667, 0.3914], ["Ga", 0.8333, 0.1667, 0.3914], ["N", 0.1667, 0.6667, 0.3772], ["N", 0.3333, 1.0, 0.3772], ["N", 0.1667, 0.1667, 0.3772], ["N", 0.3333, 0.5, 0.3772], ["N", 0.5, 0.8333, 0.3772], ["N", 0.5, 0.3333, 0.3772], ["N", 0.6667, 0.6667, 0.3772], ["N", 0.8333, 1.0, 0.3772], ["N", 0.6667, 0.1667, 0.3772], ["N", 0.8333, 0.5, 0.3772], ["N", 0.0, 0.8333, 0.3772], ["N", 1.0, 0.3333, 0.3772], ["H", 0.3333, 1.0, 0.3546], ["H", 0.1667, 0.1667, 0.3546], ["H", 0.3333, 0.5, 0.3546], ["H", 0.5, 0.8333, 0.3546], ["H", 0.6667, 0.6667, 0.3546], ["H", 0.6667, 0.1667, 0.3546], ["H", 0.8333, 0.5, 0.3546], ["H", 0.0, 0.8333, 0.3546], ["H", 1.0, 0.3333, 0.3546], ["Ga", 0.9991, 0.5026, 1.0], ["Ga", 0.171, 0.8332, 0.998], ["Ga", 0.0009, 0.0004, 0.007], ["Ga", 0.1589, 0.3316, 0.9992], ["Ga", 0.3318, 0.666, 0.9983], ["Ga", 0.3363, 0.1657, 0.0028], ["Ga", 0.4954, 0.4961, 0.0009], ["Ga", 0.6643, 0.8317, 0.9995], ["Ga", 0.4998, 0.0001, 0.0001], ["Ga", 0.6665, 0.3397, 0.9988], ["Ga", 0.834, 0.6665, 0.999], ["Ga", 0.8262, 0.1667, 0.0029], ["N", 0.1673, 0.6666, 0.0139], ["N", 0.333, 0.9968, 0.0151], ["N", 0.167, 0.1689, 0.0146], ["N", 0.3265, 0.4975, 0.0138], ["N", 0.4989, 0.832, 0.0139], ["N", 0.5002, 0.3345, 0.0154], ["N", 0.6663, 0.6667, 0.0135], ["N", 0.8317, 0.9988, 0.0143], ["N", 0.6614, 0.1701, 0.0148], ["N", 0.8348, 0.5028, 0.0147], ["N", 0.0035, 0.8342, 0.0137], ["N", 0.9955, 0.3331, 0.0147], ["Ga", 0.1672, 0.6666, 0.0569], ["Ga", 0.3333, 0.9986, 0.0576], ["Ga", 0.1684, 0.1691, 0.0583], ["Ga", 0.3322, 0.5003, 0.057], ["Ga", 0.499, 0.8328, 0.057], ["Ga", 0.5013, 0.3342, 0.0578], ["Ga", 0.6668, 0.6665, 0.0569], ["Ga", 0.8314, 0.9994, 0.0583], ["Ga", 0.6646, 0.1676, 0.0576], ["Ga", 0.8335, 0.4999, 0.0573], ["Ga", 0.0009, 0.8312, 0.0576], ["Ga", 0.0001, 0.3345, 0.0576], ["N", 0.0, 0.5, 0.0717], ["N", 0.1667, 0.8333, 0.0717], ["N", 0.0, 0.0, 0.0717], ["N", 0.1667, 0.3333, 0.0717], ["N", 0.3333, 0.6667, 0.0717], ["N", 0.3333, 0.1667, 0.0717], ["N", 0.5, 0.5, 0.0717], ["N", 0.6667, 0.8333, 0.0717], ["N", 0.5, 0.0, 0.0717], ["N", 0.6667, 0.3333, 0.0717], ["N", 0.8333, 0.6667, 0.0717], ["N", 0.8333, 0.1667, 0.0717], ["Ga", 0.0, 0.5, 0.1151], ["Ga", 0.1667, 0.8333, 0.1151], ["Ga", 0.0, 0.0, 0.1151], ["Ga", 0.1667, 0.3333, 0.1151], ["Ga", 0.3333, 0.6667, 0.1151], ["Ga", 0.3333, 0.1667, 0.1151], ["Ga", 0.5, 0.5, 0.1151], ["Ga", 0.6667, 0.8333, 0.1151], ["Ga", 0.5, 0.0, 0.1151], ["Ga", 0.6667, 0.3333, 0.1151], ["Ga", 0.8333, 0.6667, 0.1151], ["Ga", 0.8333, 0.1667, 0.1151], ["N", 0.1667, 0.6667, 0.1292], ["N", 0.3333, 1.0, 0.1292], ["N", 0.1667, 0.1667, 0.1292], ["N", 0.3333, 0.5, 0.1292], ["N", 0.5, 0.8333, 0.1292], ["N", 0.5, 0.3333, 0.1292], ["N", 0.6667, 0.6667, 0.1292], ["N", 0.8333, 1.0, 0.1292], ["N", 0.6667, 0.1667, 0.1292], ["N", 0.8333, 0.5, 0.1292], ["N", 0.0, 0.8333, 0.1292], ["N", 1.0, 0.3333, 0.1292], ["Ga", 0.1667, 0.6667, 0.1726], ["Ga", 0.3333, 1.0, 0.1726], ["Ga", 0.1667, 0.1667, 0.1726], ["Ga", 0.3333, 0.5, 0.1726], ["Ga", 0.5, 0.8333, 0.1726], ["Ga", 0.5, 0.3333, 0.1726], ["Ga", 0.6667, 0.6667, 0.1726], ["Ga", 0.8333, 1.0, 0.1726], ["Ga", 0.6667, 0.1667, 0.1726], ["Ga", 0.8333, 0.5, 0.1726], ["Ga", 0.0, 0.8333, 0.1726], ["Ga", 1.0, 0.3333, 0.1726], ["N", 0.0, 0.5, 0.1868], ["N", 0.1667, 0.8333, 0.1868], ["N", 0.0, 0.0, 0.1868], ["N", 0.1667, 0.3333, 0.1868], ["N", 0.3333, 0.6667, 0.1868], ["N", 0.3333, 0.1667, 0.1868], ["N", 0.5, 0.5, 0.1868], ["N", 0.6667, 0.8333, 0.1868], ["N", 0.5, 0.0, 0.1868], ["N", 0.6667, 0.3333, 0.1868], ["N", 0.8333, 0.6667, 0.1868], ["N", 0.8333, 0.1667, 0.1868], ["Ga", 0.0, 0.5, 0.2301], ["Ga", 0.1667, 0.8333, 0.2301], ["Ga", 0.0, 0.0, 0.2301], ["Ga", 0.1667, 0.3333, 0.2301], ["Ga", 0.3333, 0.6667, 0.2301], ["Ga", 0.3333, 0.1667, 0.2301], ["Ga", 0.5, 0.5, 0.2301], ["Ga", 0.6667, 0.8333, 0.2301], ["Ga", 0.5, 0.0, 0.2301], ["Ga", 0.6667, 0.3333, 0.2301], ["Ga", 0.8333, 0.6667, 0.2301], ["Ga", 0.8333, 0.1667, 0.2301], ["N", 0.1667, 0.6667, 0.2443], ["N", 0.3333, 1.0, 0.2443], ["N", 0.1667, 0.1667, 0.2443], ["N", 0.3333, 0.5, 0.2443], ["N", 0.5, 0.8333, 0.2443], ["N", 0.5, 0.3333, 0.2443], ["N", 0.6667, 0.6667, 0.2443], ["N", 0.8333, 1.0, 0.2443], ["N", 0.6667, 0.1667, 0.2443], ["N", 0.8333, 0.5, 0.2443], ["N", 0.0, 0.8333, 0.2443], ["N", 1.0, 0.3333, 0.2443], ["H", 0.3333, 1.0, 0.2669], ["H", 0.1667, 0.1667, 0.2669], ["H", 0.3333, 0.5, 0.2669], ["H", 0.5, 0.8333, 0.2669], ["H", 0.6667, 0.6667, 0.2669], ["H", 0.6667, 0.1667, 0.2669], ["H", 0.8333, 0.5, 0.2669], ["H", 0.0, 0.8333, 0.2669], ["H", 1.0, 0.3333, 0.2669], ["O", 0.5671, 0.1518, 0.7746], ["O", 0.3529, 0.6037, 0.7537], ["Zr", 0.3613, 0.5196, 0.6833], ["O", 0.7778, 0.3025, 0.8521], ["Zr", 0.0833, 0.8706, 0.8891], ["O", 0.7015, 0.8284, 0.662], ["O", 0.5597, 0.0583, 0.904], ["Zr", 0.3742, 0.678, 0.7985], ["O", 0.2367, 0.0191, 0.7081], ["O", 0.2618, 0.6599, 0.8851], ["Zr", 0.3717, 0.0387, 0.9332], ["O", 0.6631, 0.3369, 0.6608], ["O", 0.8847, 0.811, 0.884], ["O", 0.5276, 0.645, 0.7091], ["Zr", 0.5999, 0.2335, 0.8791], ["O", 0.3432, 0.3332, 0.7115], ["O", 0.856, 0.9513, 0.7765], ["O", 0.9755, 0.5714, 0.8359], ["O", 0.3348, 0.663, 0.9566], ["La", 0.729, 0.3526, 0.7461], ["Zr", 0.9657, 0.1594, 0.7619], ["O", 0.7553, 0.5056, 0.8736], ["O", 0.6494, 0.6058, 0.9127], ["O", 0.2029, 0.8297, 0.9584], ["Zr", 0.4477, 0.4149, 0.8179], ["O", 0.1813, 0.0289, 0.9163], ["Zr", 0.7097, 0.7829, 0.7996], ["O", 0.3396, 0.1537, 0.9632], ["O", 0.7305, 0.8369, 0.8417], ["Zr", 0.0071, 0.6478, 0.6869], ["O", 0.1099, 0.2917, 0.9593], ["O", 0.8573, 0.6805, 0.9593], ["O", 0.2583, 0.4841, 0.8198], ["O", 0.075, 0.3754, 0.7655], ["Zr", 0.1603, 0.5618, 0.7418], ["O", 0.0104, 0.5001, 0.9589], ["Zr", 0.9456, 0.4726, 0.8782], ["O", 0.2797, 0.8646, 0.9064], ["O", 0.003, 0.4966, 0.6589], ["Zr", 0.6971, 0.6633, 0.8679], ["O", 0.5194, 0.502, 0.6612], ["O", 0.9617, 0.7715, 0.7876], ["O", 0.4001, 0.7849, 0.8348], ["Zr", 0.7532, 0.4413, 0.8259], ["O", 0.4631, 0.2327, 0.9078], ["La", 0.9673, 0.1168, 0.8595], ["O", 0.5389, 0.3096, 0.8384], ["O", 0.8036, 0.3538, 0.911], ["Zr", 0.7837, 0.0023, 0.6889], ["O", 0.6249, 0.9714, 0.7118], ["Zr", 0.1796, 0.6639, 0.9299], ["O", 0.3904, 0.9298, 0.7408], ["Zr", 0.777, 0.5316, 0.9302], ["O", 0.0151, 0.0274, 0.6639], ["O", 0.5137, 0.3845, 0.7734], ["O", 0.4643, 0.9923, 0.6629], ["Zr", 0.1026, 0.7575, 0.8111], ["O", 0.8586, 0.1247, 0.9087], ["O", 0.1679, 0.335, 0.662], ["La", 0.2884, 0.2848, 0.9269], ["O", 0.8256, 0.8752, 0.7135], ["O", 0.4702, 0.4914, 0.9612], ["Zr", 0.934, 0.8513, 0.7486], ["O", 0.6547, 0.8387, 0.9584], ["O", 0.7982, 0.1547, 0.9628], ["O", 0.1601, 0.8114, 0.6633], ["O", 0.7033, 0.5957, 0.8227], ["O", 0.3599, 0.5102, 0.9094], ["Zr", 0.5178, 0.5424, 0.7484], ["Zr", 0.2604, 0.4794, 0.8698], ["O", 0.254, 0.9552, 0.7984], ["O", 0.5098, 0.0048, 0.9592], ["O", 0.9535, 0.4586, 0.716], ["O", 0.2906, 0.2221, 0.8104], ["O", 0.082, 0.4516, 0.9079], ["O", 0.5706, 0.8511, 0.7851], ["O", 0.4483, 0.0543, 0.8569], ["Zr", 0.5113, 0.3148, 0.6861], ["O", 0.0444, 0.3839, 0.8541], ["La", 0.353, 0.1277, 0.7576], ["O", 0.1787, 0.8432, 0.8513], ["Zr", 0.7231, 0.6813, 0.6929], ["O", 0.8537, 0.414, 0.7916], ["O", 0.5285, 0.2022, 0.7179], ["Zr", 0.5864, 0.9998, 0.7552], ["O", 0.1181, 0.0291, 0.8563], ["Zr", 0.3349, 0.9153, 0.6964], ["O", 0.8441, 0.1777, 0.6615], ["O", 0.3433, 0.6595, 0.6611], ["Zr", 0.5095, 0.6498, 0.9341], ["Zr", 0.0309, 0.4059, 0.8092], ["O", 0.9097, 0.7016, 0.718], ["O", 0.9653, 0.2011, 0.8083], ["Zr", 0.4178, 0.8601, 0.8754], ["Zr", 0.2943, 0.0699, 0.8352], ["O", 0.0005, 0.6493, 0.9066], ["O", 0.47, 0.5274, 0.856], ["O", 0.6377, 0.4876, 0.7151], ["O", 0.5529, 0.8214, 0.903], ["O", 0.8468, 0.659, 0.6617], ["O", 0.7953, 0.1622, 0.7513], ["O", 0.6783, 0.3869, 0.9599], ["O", 0.3271, 0.1918, 0.6617], ["O", 0.98, 0.1738, 0.7101], ["Zr", 0.6708, 0.0011, 0.9313], ["Zr", 0.0035, 0.3445, 0.6856], ["O", 0.1665, 0.6385, 0.7876], ["O", 0.5076, 0.6002, 0.7945], ["O", 0.1882, 0.4636, 0.7084], ["O", 0.1829, 0.2787, 0.8802], ["Zr", 0.1608, 0.1442, 0.6939], ["Zr", 0.9539, 0.3044, 0.9367], ["O", 0.0841, 0.0644, 0.7445], ["O", 0.1797, 0.7172, 0.7142], ["O", 0.7135, 0.6903, 0.7575]]}, "definitions": "The barrier for holes is the channel's valence edge less the insulator's, and that for electrons is the insulator's conduction edge less the channel's. By our own rule, the glass's valence edge passes over one filled level for every 20 anions, which in oxides usually puts it 0.2 to 0.7 eV under the highest, and with nitrogen can put it further. Its conduction edge passes over up to as many empty levels that are spread over fewer than ten atoms.", "run_times": ["r²SCAN and HSE06 on the channel's crystal (4 atoms): 11 s on 16 vCPUs (Intel Xeon).", "melt, quench and vibrations of the glass with PET-MAD, 6 runs (103 atoms): 1,222 to 3,414 s each on 4 vCPUs (AMD EPYC, Intel Xeon).", "r²SCAN relaxation of the glass in the DFT code, 6 runs (103 atoms): 112 to 885 s each on 16 vCPUs (AMD EPYC, Intel Xeon).", "levels of the glass in the DFT code, once with HSE06 and twice with dielectric-dependent PBE0, 6 runs (103 atoms): 249 to 346 s each on 16 vCPUs (AMD EPYC, Intel Xeon).", "melt and quench of the insulator on the channel with PET-MAD, 10 runs (283 atoms): 774 to 5,680 s each on 16 vCPUs (AMD EPYC, Intel Xeon).", "r²SCAN relaxation of the stack in the DFT code, 10 runs (373 atoms): 333 to 715 s each on 16 vCPUs (AMD EPYC, Intel Xeon)."]}